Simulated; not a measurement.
{"formula": "K2TmPuO6", "space_group": "Fm-3m", "property": "refractive index and optical absorption", "method": {"name": "r²SCAN by independent particles, moved to HSE06's gap, without excitons, local fields, phonons or spin–orbit coupling", "program": "our DFT code", "known_error": "We have no test on magnets or with 4f electrons held in the core, and in our tests on 54 other crystals with direct gaps over 1.2 eV, it missed the refractive index measured below the gap by 3% on average."}, "notes": ["Spin–orbit coupling, which is left out, splits a partly filled f shell, and may change the gap and this spectrum markedly.", "The onsets share the error of HSE06's gap. We have no test on such magnets, and in our tests on four magnetic dioxides of actinides HSE06 missed the measured gap by 0.3 eV on average.", "The remaining notes are on the crystal's structure and ground state.", "Tm is calculated as trivalent, with its 4f electrons held in the core, so their moment and levels are left out. Its PAW file is pslibrary's, regenerated with an added f projector that was set by agreement with VASP.", "Tm's empty 4f level may really lie below the conduction band, and narrow the gap.", "A partly filled 5f shell has several states in r²SCAN, and a calculation can end in one that is up to 0.1 eV per atom above the lowest, with another gap and another ranking of the magnetic orders.", "r²SCAN puts the filled 5f levels of plutonium too high and the empty ones too low, so the real gap may be much wider than r²SCAN's, as it was by 1.5 to 2 eV in our tests of three dioxides.", "With spin–orbit coupling a gap in r²SCAN is usually too narrow, so it needn't be nearer the real one than the gap without.", "The ground state's values with spin–orbit coupling are our DFT code's without it, plus the changes that VASP finds in r²SCAN, since our DFT code can't add it with our PAW files that hold 4f electrons in the core.", "r²SCAN can choose the wrong magnetic order, or give one to a crystal that really has none."], "caution": "Some of these results are doubtful; see the notes after them.", "structure": {"cell": {"a": 8.409}, "sites": [["K", "8c", 0.25, 0.25, 0.25], ["Tm", "4a", 0, 0, 0], ["Pu", "4b", 0.5, 0.5, 0.5], ["O", "24e", 0.2619, 0, 0]], "relaxed_in": "r²SCAN", "starting_structure": "a calculated one from the Alexandria database"}, "values": {"refractive_index_at_long_wavelengths": 2.15, "electronic_permittivity": 4.61, "refractive_index_at_589_nm": 2.29, "abbe_number": 8.6, "onset_of_direct_absorption_at_1_per_μm_eV": 3.14, "onset_above_band_gap_eV": 0.03, "onset_of_direct_absorption_at_10_per_μm_eV": 3.16, "direct_absorption_at_589_nm_per_μm": 0, "efficiency_of_an_ideal_solar_cell_0.5_μm_thick_by_direct_absorption_percent": 3.1}, "ground_state": {"method": "r²SCAN", "program": "our DFT code", "energy_above_hull_meV_per_atom": 0, "magnetic_order_without_4f_moments": "antiferromagnetic"}, "notes_on_the_results": {"notes": ["Every transition is moved up by 1.04 eV, which makes the least direct gap 3.14 eV, as in HSE06. The band gap in HSE06 is 3.11 eV, and without phonons nothing is absorbed between the two.", "The transition across r²SCAN's least direct gap is weak: its Kane energy 2|p|²/m is 0.05 eV, as a mean over polarisations. Several states lie at each end, and the Kane energy is summed over those at one end. The first transition at that point whose mean Kane energy is 1 eV or more lies 0.31 eV higher. But absorption is strong just above that gap, so the transition across the least direct gap doesn't describe the edge.", "Up to 10 eV, the mean ε₂, smoothed by 0.1 eV, has 7 peaks, of which the lowest in energy and the most prominent are 5.3 at 3.4 eV, 3.2 at 4.5 eV, 7.5 at 6.1 eV and 2.9 at 8.7 eV.", "Sunlight (AM1.5G) offers 1.3 mA/cm² above the band gap of 3.11 eV, of which a film 500 nm thick on a mirror, with no reflection at its front, absorbs 1.2. With only the radiative loss of a perfect absorber with that gap, a film's efficiency would be 3.1%.", "In a magnet one shift for all transitions is crude, and those within an ion's own shell, which colour many such crystals, are missing. Its magnetic order, with its orbitals, has less symmetry than the given structure, and so adds to any difference between polarisations. Domains, or warmth, would average that part out. With Pu, spin–orbit coupling could lower the edge by anything from almost nothing to about 1.2 eV, and no value from this spectrum is corrected for that. If p, d or f levels of Pu form a band edge, spin–orbit coupling mixes them, which can brighten a weak or forbidden transition, though not one that parity forbids. The 4f electrons of Tm are held in the core, so every transition from or to them is missing, and the real crystal can absorb light below these onsets. r²SCAN misplaces the f levels of Pu, so the transitions from or to them are unreliable.", "The order of its spins splits polarisations that the given structure makes alike, so the spread of the onsets is unsure, and the birefringence may owe something to that order.", "The remaining notes are on the crystal's structure and ground state.", "The ground state's moments on plutonium are the spins alone, without the orbital moments that spin–orbit coupling brings. The real moments on plutonium, and their order, may be quite different, or they may vanish.", "The ground state's band edges weren't searched for again with spin–orbit coupling, so its gap with that may be too wide."]}, "run_times": {"this_property": ["Our DFT code, HSE06 single point with band energies, 2 runs (20 atoms, 36 k-points, bands at 5 k-points, spin-polarised): 6.3 to 8.1 min each on 16 vCPUs (Intel Xeon).", "Our DFT code, PBEsol+U single point, 2 runs (20 atoms, 16 k-points, spin-polarised): 14 to 15 s each on 4 vCPUs (Intel Xeon).", "Our DFT code, PBEsol+U search for the lowest filling of the orbitals (20 atoms, 16 k-points, spin-polarised, light settings): 50 s on 4 vCPUs (Intel Xeon).", "Our DFT code, r²SCAN single point with independent-particle optics, 2 runs (20 atoms, 256 k-points, spin-polarised): 38 s (1 k-point for the optics, 64 empty bands) and 12 min (97 empty bands, k·p interpolation between the k-points) on 16 vCPUs (Intel Xeon).", "Together these used 7.2 vCPU-hours."]}}